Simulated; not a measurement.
{"formula": "InAlSe2", "space_group": "Cm", "property": "spin–orbit splittings at the band edges", "method": {"name": "r²SCAN with spin–orbit coupling", "program": "dft", "known_error": "In our tests on 11 semiconductors with no atom heavier than tellurium, r²SCAN's split-off energies were typically 5% under the measured ones (in Carrier and Wei, arXiv:cond-mat/0403409), while its gaps are usually too narrow, and its spin splittings have had only one test against measurement (Sakano et al., arXiv:1205.3005)."}, "notes": ["The bands, and so the gap, were made self-consistent with spin–orbit coupling, with no atom moved.", "Coordinates of k are in the reciprocal axes of the conventional cell."], "caution": "The crystal's structure or ground state is in some doubt; see the notes after the results.", "values": {"r²SCAN_gap_without_the_coupling_eV": 0.9, "r²SCAN_gap_with_the_coupling_eV": 0.87, "valence_top_at": "near k = (0.49, 0, −0.16)", "conduction_bottom_at": "zone-boundary point k = (0, 1, 0.5)", "valence_spin_splitting_meV": 41, "conduction_spin_splitting_meV": 0, "conduction_spin_splitting_coefficient_α_eV_Å": 0.21}, "structure": {"cell": {"a": 6.315, "b": 12.103, "c": 6.376, "beta": 119.56}, "sites": [["In", "4b", 0, 0.2017, 0], ["Al", "2a", 0.3236, 0, 0.5811], ["Al", "2a", 0.5917, 0, 0.3065], ["Se", "2a", 0.2392, 0, 0.9035], ["Se", "2a", 0.9202, 0, 0.2284], ["Se", "4b", 0.0322, 0.3489, 0.5166]], "relaxed_in": "r²SCAN+rVV10", "starting_structure": "a calculated one from the Alexandria database"}, "ground_state": {"method": "r²SCAN+rVV10", "program": "dft", "energy_above_hull_meV_per_atom": 66, "magnetic_order": "none"}, "notes_on_the_results": {"notes": ["Without the coupling, neither edge is a threefold level that lies clear of the other bands, so no split-off energy is given.", "Spins at the valence edge: the band's two branches lie 41 meV apart, with their spins along [0 1 0]. The edge is a valley away from the k-points at which time reversal makes them meet, so it has no linear coefficient. Of such points the band comes nearest to the edge at the zone-boundary point k = (0, 0, 0.5), 15 meV lower, near which its branches part by 2αk, with α of 0.20 eV Å roughly along [3 0 2] and next to nothing across it.", "Spins at the conduction edge: the band's two branches lie within 1 meV of each other. Near the zone-boundary point k = (0, 1, 0.5) they part by 2αk, with a linear coefficient α of 0.21 eV Å roughly along [2 0 1], 0.07 along [0 1 0], and next to nothing at right angles to both. The spins mix Rashba's pattern with Dresselhaus's. Their component along any one axis makes up at most 89% of their squared length, with each direction of k weighted by its splitting squared. Rashba's pattern makes up 30% of the spins' squared length, with the same weights.", "The remaining notes are on the crystal's structure and ground state.", "The crystal lies 66 meV per atom above another structure of this formula, one from OQMD in space group I4/mcm.", "At its size, the gap in r²SCAN+rVV10 is typically 20 to 40% too narrow, by our tests, and can be under half the real one."]}, "run_times": {"this_property": ["r²SCAN single point, 2 runs (8 atoms): 10 s (48 k-points) and 24 s (192 k-points) on 4 vCPUs (AMD EPYC).", "r²SCAN single point with band energies (8 atoms, 5×5×5 k-mesh, bands at 226 k-points): 14 s on 16 vCPUs (AMD EPYC).", "r²SCAN single point with band energies, 2 runs (8 atoms, 5×5×5 k-mesh): 18 s (bands at 17 k-points) and 27 s (bands at 55 k-points) on 4 vCPUs (AMD EPYC).", "r²SCAN+SOC single point with band energies (8 atoms, 90 k-points, with a search for the band edges over many further k-points): 22 s on 16 vCPUs (AMD EPYC).", "Together these used 15 vCPU-minutes."]}}